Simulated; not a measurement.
{"formula": "Nd5CuBi3", "space_group": "P6_3/mcm", "property": "electric field gradients and quadrupole couplings", "method": {"name": "r²SCAN+rVV10", "program": "our DFT code", "known_error": "In our tests on 74 crystals, none a known magnet or with a U, 83 quadrupole couplings lay typically 10% from the measured ones, but small ones can be far off, and in four salts with nearly degenerate d orbitals Fe's Mössbauer splittings were mostly 1.6 to 3 times too large."}, "notes": ["The gradients are for atoms at rest. Vzz is the tensor's principal value of largest size. A coupling is the size of eQVzz/h, for the isotope's tabulated quadrupole moment Q (Stone, IAEA, INDC(NDS)-0833, 2021, and for Bi arXiv:2503.19488). A site's number counts its element's sites in the structure's order. The gradients are calculated with harder PAW data than usual, which can change the gradients at elements other than Bi by about a tenth.", "Spin–orbit coupling is left out, which can move the gradients at and beside Bi. In our tests it moved some heavy elements' by next to nothing, and Bi's in Bi₂Se₃ by over half.", "The gradients are those of the magnetic state, whose order, uneven filling of the orbitals or slight distortion can give a site a gradient or an asymmetry that the structure's symmetry forbids. Where it makes a site's atoms differ, the largest is given. An NQR line leaves out the hyperfine field of that order, which would split it.", "In our tests on five metals of lanthanides with 4f in the core, each relaxed in both codes, our DFT code's and VASP's gradients at atoms other than the lanthanide and Pt differed by up to a quarter, and small ones and their asymmetries by more.", "Any hyperfine field from the 4f moments of Nd is left out.", "The remaining notes are on the crystal's structure and ground state.", "Nd is calculated as trivalent, with its 4f electrons held in the core, so their moment and levels are left out. Its PAW file is pslibrary's, regenerated with an added f projector that was set by agreement with VASP.", "The ground state's values with spin–orbit coupling are our DFT code's without it, plus the changes that VASP finds in r²SCAN, since our DFT code can't add it with our PAW files that hold 4f electrons in the core."], "caution": "Some of these results are doubtful; see the notes after them.", "structure": {"cell": {"a": 9.574, "c": 6.53}, "sites": [["Nd", "4d", "1/3", "2/3", 0], ["Nd", "6g", 0.2556, 0, 0.25], ["Cu", "2b", 0, 0, 0], ["Bi", "6g", 0.6162, 0, 0.25]], "relaxed_in": "r²SCAN+rVV10", "starting_structure": "a calculated one from the Materials Project"}, "values": {"sites": {"Nd1": {"Vzz_1e21_V_per_m2": null}, "Nd2": {"Vzz_1e21_V_per_m2": null}, "Cu": {"Vzz_1e21_V_per_m2": -2.14, "asymmetry": 0.0, "isotope": "63Cu", "quadrupole_coupling_size_MHz": 11.4, "highest_NQR_line_MHz": 5.7}, "Bi": {"Vzz_1e21_V_per_m2": 9.79, "asymmetry": 1.0, "isotope": "209Bi", "quadrupole_coupling_size_MHz": 99.9, "highest_NQR_line_MHz": 15.2}}}, "ground_state": {"method": "r²SCAN+rVV10", "program": "our DFT code", "energy_above_hull_meV_per_atom": 19, "magnetic_order_without_4f_moments": "ferromagnetic", "kind_of_order_is_decided_in_this_method": false}, "notes_on_the_results": {"notes": ["In 10²¹ V/m², Vzz comes out as +11.7 (asymmetry 0.00) at Nd1 and +2.77 (asymmetry 0.11) at Nd2. That isn't given as a value, since the 4f electrons are frozen as a round shell, which leaves out their own gradient.", "By Löwdin's projections, Bi's p orbital along the axis of Vzz holds 1.24 electrons, and the two across it 1.25 each on average. These counts move charge from anions to cations, so they compare only between sites with like neighbours, and to about 0.03 electron. In our tests an imbalance of under 0.2 electron followed the gradient poorly.", "At Cu, a coarser mesh of k-points may change the gradient by up to a quarter, or by 0.04 × 10²¹ V/m² where it is small.", "Where the asymmetry is near 1, Vzz's sign and axis say little.", "The remaining notes are on the crystal's structure and ground state.", "The magnetic order is undecided, since the lowest states are too close to rank with confidence. DFT often gives a metal weak moments, outside its 4f shells, that the real one lacks, so this one's may not be real. In the real crystal, ordered 4f spins can induce such weak moments, and set their order."]}, "run_times": {"this_property": ["Our DFT code, r²SCAN+rVV10 single point with electric field gradients, 2 runs (18 atoms, spin-polarised, 800 eV cutoff): 2.5 min (216 k-points) and 4.9 min (490 k-points) on 16 vCPUs (AMD EPYC).", "Our DFT code, r²SCAN+rVV10 single point (18 atoms, 216 k-points, spin-polarised): 73 s on 16 vCPUs (AMD EPYC).", "Together these used 2.3 vCPU-hours."]}}